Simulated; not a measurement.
{"formula": "(NH4)2NaRh(NO2)6", "space_group": "Fm-3", "property": "effective masses", "method": {"name": "r²SCAN without spin–orbit coupling or phonons, as the bare bands' conductivity masses, averaged over each edge's carriers at 300 K", "program": "The DFT code and BoltzTraP2 26.3.1"}, "notes": ["The distance to the next band is the least at one k-point, among the states within 0.1 eV of the edge.", "Coordinates of k are in the reciprocal axes of the conventional cell.", "The remaining notes are on the crystal's structure and ground state.", "In our tests on compounds of Rh, Ir, Pd, Pt or Au with oxygen or a halogen, the gap in r²SCAN was typically 30 to 50% narrower than HSE06's, which may itself be too wide."], "caution": "Some of these results are doubtful; see the notes after them.", "structure": {"cell": {"a": 10.509}, "sites": [["Na", "4a", 0, 0, 0], ["Rh", "4b", 0.5, 0.5, 0.5], ["N", "8c", 0.25, 0.25, 0.25], ["N", "24e", 0.3039, 0, 0], ["H", "32f", 0.306, 0.306, 0.306], ["O", "48h", 0, 0.1018, 0.2451]], "relaxed_in": "r²SCAN", "starting_structure": "a calculated one from the Materials Project"}, "values": {"electron_mass_mₑ": 8.9, "electron_density_of_states_mass_mₑ": 14, "effective_density_of_conduction_states_at_300_K_per_cm3": 1.3e+21, "conduction_bottom_at": "X", "distance_to_the_next_conduction_band_eV": 0.0, "hole_mass_mₑ": 2.9, "hole_density_of_states_mass_mₑ": 15, "effective_density_of_valence_states_at_300_K_per_cm3": 1.5e+21, "valence_top_at": "near k = (0.5, 0.45, 0.03)", "distance_to_the_next_valence_band_eV": 0.0}, "ground_state": {"method": "r²SCAN", "program": "dft", "energy_above_hull_meV_per_atom": 185, "magnetic_order": "none"}, "notes_on_the_results": {"notes": ["The valence band comes within 0.02 eV of its top at L too."], "on_the_method": {"known_error": "We have no test on bands as narrow as its electrons', whose masses depend strongly on the functional, and whose real carriers often hop as small polarons."}}, "run_times": {"this_property": ["r²SCAN single point with band energies, 3 runs (30 atoms, 3×3×3 k-mesh): from 6 s (bands at 2 k-points) to 11 s (bands at 18 k-points) on 4 vCPUs (AMD EPYC), summing to 24 s.", "r²SCAN single point with band energies, 4 runs (30 atoms, 3×3×3 k-mesh): from 11 s to 18 s (both of those: bands at 320 k-points) on 16 vCPUs (AMD EPYC), summing to 55 s.", "BoltzTraP2, band interpolation and Boltzmann transport (30 atoms, 7 bands, 357 irreducible k-points): 16 s on 4 vCPUs (AMD EPYC).", "Together these used 17 vCPU-minutes."]}}